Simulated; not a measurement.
{"formula": "LaPd3Ge", "space_group": "Cmcm", "property": "optical response and colour of a metal", "method": {"name": "r²SCAN", "program": "dft", "known_error": "In our tests on 21 metals, its reflectance near 633 nm missed the measured one by 4 percentage points in the median, but by 19 to 28 in copper, TiN and AuAl₂, and in an earlier test by 38 in VN."}, "notes": ["The spectrum is that of independent particles, without local fields or spin–orbit coupling. The free electrons' damping isn't calculated, but taken as 0.1 eV. The transitions between bands are smeared by 0.1 eV, and their lifetimes, which would smooth peaks and dips, are left out.", "A reflectance is a flat surface's at normal incidence, and the colour is that of its mirror reflection in daylight. They and ε are means over polarisations. The film is free-standing and has that mean ε, and the sunlight is AM1.5G. The sphere is far smaller than the wavelength, and a value for a range is a mean over photon energy. The dip is the lowest clear local minimum from 390 to 750 nm, and its place is only rough.", "r²SCAN misplaces the f levels of La, so the transitions from or to them are unreliable.", "The lowest plasmon is taken as the first energy at which ε₁ rises through zero with an ε₂ under 2, or under 5 if that zero is sharp. The strongest peak of energy loss can lie far higher. Over 8 eV ε₁ often grazes zero, so the plasmon can be many eV wide, and another zero could have counted. Its energy hasn't been tested against measurement."], "values": {"unscreened_plasma_energy_of_free_electrons_eV": 3.63, "least_unscreened_plasma_energy_over_polarisations_eV": 2.88, "polarisation_of_plasmon_and_onset": "along b", "lowest_plasmon_eV": 10.25, "interband_onset_eV": null, "reflectance_percent": {"450 nm": 50, "550 nm": 46, "633 nm": 52, "650 nm": 53}, "permittivity_at_633_nm": {"ε1": -1.6, "ε2": 16}, "dip_in_reflectance": {"wavelength_nm": 510, "reflectance_percent": 46}, "interband_ε2": {"0.5 eV": 46, "0.75 eV": 34, "1 eV": 24, "1.25 eV": 27, "1.5 eV": 27, "2 eV": 16, "3 eV": 12, "5 eV": 6.7}, "plasmonic_quality_−ε1/ε2_at_633_nm": 0.1, "colour_CIELAB": {"L*": 74, "a*": 5, "b*": -2, "C*": 5}, "sunlight_absorbed_by_an_opaque_piece_percent": 44, "daylight_through_a_10_nm_film_percent": 29, "width_of_hyperbolic_range_eV": 0.0, "absorption_of_a_small_sphere_in_water_um2_per_um3": {"400 to 700 nm": 17, "700 to 1350 nm": 5.3}, "mean_interband_ε2_from_800_to_2500_nm": 30}, "structure": {"cell": {"a": 5.812, "b": 10.983, "c": 6.043}, "sites": [["La", "4c", 0, 0.2397, 0.25], ["Pd", "4c", 0, 0.6693, 0.25], ["Pd", "8e", 0.2626, 0, 0], ["Ge", "4c", 0, 0.8904, 0.25]], "relaxed_in": "r²SCAN", "starting_structure": "a calculated one from the Alexandria database"}, "ground_state": {"method": "r²SCAN", "program": "dft", "energy_above_hull_meV_per_atom": 24, "magnetic_order": "none"}, "notes_on_the_results": {"notes": ["The free electrons' plasma energy is 3.63 eV (2.9 along a, 4.6 along b and 3.2 along c). The plasmon is given for light polarised along b, where the crystal conducts best. That polarisation's ε₁ first rises through zero at 2.11 eV, but with an ε₂ of 8.2 that is too damped to count as a plasmon. The lowest zero that is sharp, or has little loss, is the plasmon at 10.25 eV.", "For light polarised along b, the ε₂ of the transitions between bands is already over 1 at 0.3 eV, the lowest energy that is looked at, so no onset is given. A clear window, in which it stays under 1 just above the plasmon, is looked for only where the plasmon lies under 5 eV.", "At 633 nm, depending on the polarisation, it reflects 53% along a, 47% along b and 56% along c, a contrast of 10 points by the unrounded values.", "The absorption of a small sphere of it in water has no strong, clear peak between 0.5 and 5 eV, but rises to 76 μm² per μm³ by 5 eV. The sphere's plasmon needs ε₁ near −3.5 and a small ε₂.", "From 0.62 eV to 1.62 eV, ε₁ is negative for one polarisation and positive for another, and that is the widest of several such stretches. But to count as hyperbolic it has to be larger in size than ε₂ in both, and no such range is 0.05 eV wide. Within that stretch it comes nearest at 1.04 eV, where ε is 15 + 30i along a, −18 + 23i along b and 8.6 + 22i along c."]}, "run_times": {"this_property": ["r²SCAN single point with independent-particle optics (10 atoms, 320 k-points, 80-point k-mesh for the optics, 191 bands, k·p interpolation between the k-points): 2.9 min on 4 vCPUs (AMD EPYC)."]}}